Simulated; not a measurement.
{"film": "MoSi2", "face": "hexagonal MoSi₂(10-11)", "precursor": "Mo(N(CH3)2)4", "co_reactants": ["SiH3Cl"], "about": "A calculated cycle of thermal atomic layer deposition (ALD), in growth on one face of the film itself, so it says nothing of nucleation on another material. Its values are calculated, and use a measurement only where they say so. The precursor and the process may never have been tried, and volatility wasn't calculated. * marks an adsorbed species, (g) a gas and (s) a solid. Formulas show which atoms are joined, and no multiple bonds.", "caveat": "In rev-vdW-DF2's tests of this slab with Cl, CO and an adatom, a finer k-mesh than the energies' moved an energy of adsorption by up to 0.02 eV (1.5%), a wider cell (where the site was the same) by 0.02 eV (1.3%), and more held layers by 0.03 eV (2.0%), where the percentages are of those energies' mean size. The solid MoSi2 of a cycle's reactions is the usual form, against which this one's static energy is +0.028 eV an atom in rev-vdW-DF2. The film is taken to be this form of the crystal, though it may grow in another, or be amorphous.", "series": ["Thermal ALD on hexagonal MoSi₂(10-11) with SiH3Cl, in which the metal's precursor changes", "Thermal ALD on hexagonal MoSi₂(10-11) from Mo(N(CH3)2)4, in which the co-reactant changes", "Thermal ALD from Mo(N(CH3)2)4 and SiH3Cl, in which the film or its face changes"], "method": {"slab": "The slab was cut from the crystal at rev-vdW-DF2's lattice (a = 4.612, c = 6.600 Å), and is 6.8 Å thick, with its lowest 45% of atoms held and Si outermost. In rev-vdW-DF2 it had the lowest surface energy, by only 0.7%, of 24 endings of 6 low-index faces that aren't polar, each in its smallest cell, at chemical potentials midway between those of the film's equilibria with its two neighbouring solids.", "dft": "Plane-wave PAW DFT in our DFT code. Each adsorbed fragment and each step was calculated alone on a slab about 11 to 14 Å wide. Learned potentials proposed poses and paths, and rev-vdW-DF2 gave the structures and the adsorbates' harmonic vibrations. r²SCAN+rVV10, optB88-vdW and RPBE are single points on those. optB88-vdW is close kin to rev-vdW-DF2, so their agreement shows little. RPBE has no dispersion, and can leave a molecule unbound on those structures, which acts as a false barrier to its landing, so its kinetics means little for bulky precursors.", "network": "The steps were listed by rule: the loss of each ligand, the scissions of small fragments, chosen transfers of H and of ligands, and the ways to volatile products. A step outside that list may be faster. A metal complex or silane that any of our cycles doses is taken only in the pose in which it lands, even where a step makes it on the face. Some have a form that is lower by 0.2 to about 2 eV, so such a step can be far too slow. A larger ligand breaks down only by the one or two routes that a rough search with the learned potential PET-MAD found easiest, and takes H in one order. That choice matters: for one Ru precursor, adding other cycles' carbon fragments cut the growth 7 to 600 times, and the precursor's own deposition thousands of times.", "rates": "Harmonic transition-state theory, on the adsorbates' own modes less a saddle's lowest, with those under 50 cm⁻¹ raised to that, and ideal gases with their full entropy. There's no tunnelling, and equivalent paths count once. Diffusion and a molecule's landing in its adsorbed state are assumed to have no barrier. An atom joins or leaves a solid, with no barrier, as a bare adatom. On a flat face a lone one usually lies well above the solid, so the last ligand may leave more easily at a real step or island. A metal atom can also do so with one of the face's O, as at a kink, and in a further run with one halogen. Either can give etching, which may or may not be real. Where DFT's layers of a compound film's own elements, or of Al or Zn, gather into islands, atoms also pass straight between those and the solids, which can speed etching as well as growth, though a step's values are a lone adatom's. Other atoms first have to leave theirs.", "simulation": "Our own mean-field rate equations, with 15 sites a nm² and nothing fitted to measurements, ran from the clean face for up to 100 cycles. Residues can go on building up for thousands, so even a growth that isn't marked as still changing may later fall, or stop. By-products never return, one with a metal, Si or B but no C or H leaves no faster than its vapour pressure in that functional allows (where it isn't also a reactant, and the calculated solids and 100 Pa of O2 can make it up; RPBE's is often many powers of ten above the others', and can give false etching), and the face keeps its structure. In a cycle, residues stay on top and block the face, and a solid that their chemical potentials favour is only noted. The precursor was also run by itself, on the steps that all its cycles on this face share, and once more with its metal's carbides, nitrides, oxides and phosphides free to grow and one atomic layer of the film within reach. Any carbon of its own can also become graphite, with no barrier, in a third such run, and in no other. In those three its own O, and its N except on a nitride, are crowded as its other fragments are. No other solid has a surface of its own, so the model can miss the growth of an oxide that ends a real window. The cycles ended sooner only where they repeated exactly, or were very slow to integrate. Any others are marked as still changing if their deposit varied by over 5% plus 0.005 atoms a nm² in the last 30, unless they swing. A swing's mean can depend on the time steps. The metal and each calculated compound of the film's two elements can grow, with no barrier to nucleation or to mixing, though a bare metal atom reaches a compound only through its pure solid, and one atomic layer of the earlier film can react in each cycle, or in the whole of a reactant's run by itself. Many windows rest on that depth. Si or B that nothing takes up stays adsorbed, so its dose limits itself by assumption. Bare foreign adatoms that are under 1e-20 a site name no solid, unless the face also holds islands of them, or bare carbon chains.", "crowding": "A fragment's binding weakens as in DFT's layers of it, or of one with the same two or more atoms other than H, and steeply beyond the densest, which a small cell can make too sharp for a large ligand. Any other, and NH3, is raised by the layer's spreading pressure times its van der Waals footprint, and if it's volatile by at most its binding. Any attraction in DFT's layers is left out, unless single atoms gather into islands. A gas with a calculated vapour pressure counts as volatile above 1e-4 Pa, a sharp switch that can itself start or stop the growth. Only this cycle's own layers lend their curves, so another cycle on this face may crowd the same fragment differently. A molecule that may lie on top of the layer takes almost no room, so one that evaporates slowly can pile up past a layer. A metal complex's saddle is raised as its reactants are, and any other by the mean of its two sides. There are no hydrogen bonds between unlike species, so NH3 and H2O are hindered too much. In 5678 of our rev-vdW-DF2 calculations of a fragment or a saddle in a layer of another, made after this rule was chosen, the mean rise was 0.52 eV, and 0.80 eV by this rule, whose mean error was 0.50 eV (77% of the rises' mean size). 40% of those layers were of O, CO, Cl or F, and 75% on pure metals. A full layer can jam, since a step's products need their whole size in it, which can give a false lack of growth. Growth can be very sensitive to those sizes: making one residue 7% smaller cut one cycle's a hundredfold, and giving fragments that differ only in H their own sizes, in place of one, moved some onsets by over 200 K, in several functionals alike. The model also assumes that H crowds only H, that bare metal atoms crowd only each other, that a co-reactant's own O, N, halogen, Si, B, Al or Zn species crowd only each other (but for O beside a halide or oxide precursor), and that all the rest crowd each other. In DFT's layers those groups do crowd each other. The assumption stands in for a real layer's defects and for reactions on top of it, so the groups' amounts can add up to more than a real face holds. One further run has a single group. Where a layer was calculated in two cells, and its lone fragment binds more strongly in the wider one than in the narrower, that gain is left out, as is any smaller repulsion."}, "checks_against_measurements": ["This model missed our pass mark against published processes (70% of each outcome right, and temperatures within 50 K, better than guessing their median and 75% in order). So did an earlier version, whose cases guided its changes. It ran at its own doses, on flat faces, and is fitted to no case, but wasn't built blind to any. Growth counted, self-limited or not, at any temperature that the paper tried, unless one foreign solid stayed favoured. The figures are rev-vdW-DF2's. Its new cases are too few for a pass. Of 6 processes that grew the metal, it grew it in 3, but all of those are just old cases with one more dose. In 6 that grew an oxide or a nitride, it grew no metal, but nothing else either. For 7 precursors, its temperatures of decomposition were a mean 219 K from the published ones (42% of the absolute temperature; +162 K with its sign), or 120 K (23%; +40 K) if their carbon can become graphite, against 85 K for guessing their median. Many of the published ones are only upper bounds, and one is disputed. On the old cases, which are no test of the changes, it grew the metal in 19 of the 24 that did (RPBE in 4, and rev-vdW-DF2 in 2 if every adsorbate crowds every other), and wrongly in 3 of the 11 that didn't. It was off by 78 K (16%; +58 K) in 18 lowest reported temperatures of growth, against 47 K for guessing, and by 267 K (50%; +255 K) in 8 of decomposition, or 126 K (24%; +37 K) with graphite, against 86 K. Temperatures outside 50 to 650 °C count as those ends, and without graphite 9 of the 15 precursors didn't decompose below 650 °C. Most of the processes that grew the metal burn the ligands of Ru, Rh or Ir, and none confirms the model's growth from a chloride, or of a silicide or an aluminide.", "The model also missed our pass mark on published processes for Co, Cu, Ni, Pt, W and four nitrides, with no silicide or aluminide among them. They were listed beforehand, but the model was then changed after runs on closely related cycles, and a few weren't calculated. In rev-vdW-DF2 it grew the metal in 13 of 15 that did (7 if every adsorbate crowds every other, and 4 in RPBE), though two of those were only a Cu precursor's own decomposition. The count stayed at 13 until more of nitrogen's steps were added, which made it 14, but that came after these results had been seen, so the gain is no test. It grew the metal in just 2 of 12 more that had been set aside as poorer tests. It grew a conducting nitride in 2 of 10 that did, and only from 450 °C. Of 28 that gave an oxide, another nitride or nothing, it wrongly grew the conductor in 11 (4 with that crowding), and nothing in 14. With O₂ or O₃ as the only co-reactant, all 12 processes of Co, Cu, Ni and W really gave oxides, but it gave the metal in 7. It was off by a mean 122 K (23% of the absolute temperature; +89 K with its sign) in 11 lowest reported temperatures of growth, most of all on the nitrides, against 79 K for guessing their median. In 11 temperatures of decomposition, many only bounds and none on Cu or Ni, it was off by 264 K (51%; +264 K), or 135 K (26%; +84 K) with graphite, against 66 K. Those figures count as 650 °C the 2 that didn't grow below that, and the 7 that didn't decompose (1 with graphite).", "Against the tabulated enthalpies of 26 whole reactions of 12 precursors (halides, carbonyls and RuO₄), for each molecule of precursor, the mean absolute error was 1.57 eV (47% of the mean size) in rev-vdW-DF2, 1.59 (47%) in r²SCAN+rVV10, 1.94 (57%) in optB88-vdW and 1.76 (52%) in RPBE. Every one was too far uphill in every method, so the methods' spread doesn't show this error. VASP repeated three of them in all but RPBE, and was a further 0.05 to 0.36 eV uphill (2% to 13% of the error). In rev-vdW-DF2, 93 differences between them of over 0.3 eV (5.1 on average) were 15% off, and 95% had the right sign. So rev-vdW-DF2 missed our pass mark (0.5 eV and 15%). For 3 that burn two precursors' ligands, the mean absolute error was 5.53 eV (8.9% of the mean size) in rev-vdW-DF2, 4.46 (7.1%) in r²SCAN+rVV10, 5.67 (9.1%) in optB88-vdW and 4.88 (7.8%) in RPBE. So rev-vdW-DF2 missed our pass mark (the same).", "Against 15 barriers of small molecules on Ru, Rh, Ir and NiAl, derived from measurements (three are those of functionals that match molecular beams, one of them RPBE), the mean absolute error was 0.41 eV (46% of the mean size) in rev-vdW-DF2, 0.50 (55%) in r²SCAN+rVV10, 0.35 (39%) in optB88-vdW and 0.16 (18%) in RPBE. On average rev-vdW-DF2 put the 7 from the gas 0.56 eV (77%) too low, the 5 splittings on the surface 0.29 eV (31%) too low and the 3 recombinations 0.28 eV (22%) too high. In rev-vdW-DF2, 29 differences between them of over 0.2 eV (0.87 on average) were 58% off, and 86% had the right sign. So rev-vdW-DF2 missed our pass mark (0.2 eV and 25%, with differences under 50% off and 85% right in sign). RPBE met it. Trends between faces are barely tested. No measured case had a halogen, a precursor or a large ligand, or was on Mo or a silicide.", "Against 9 binding energies of H, O and small molecules on Ru, Rh and Ir, derived from measurements, the mean absolute error was 0.33 eV (29% of the mean size) in rev-vdW-DF2, 0.49 (43%) in r²SCAN+rVV10, 0.33 (29%) in optB88-vdW and 0.29 (25%) in RPBE. In rev-vdW-DF2, all of them were too strong. RPBE's error is mostly that of NH₃ and two alkanes, which it binds too weakly or not at all. So rev-vdW-DF2 missed our pass mark (0.2 eV and 25%, with differences under 50% off and 85% right in sign). Trends between faces are barely tested. No measured case had a halogen, a precursor or a large ligand, or was on Mo or a compound."], "this_network": {"fragments": 76, "steps": {"with a saddle": 105, "with no saddle on their lowest proposed path": 8, "with an estimated top": 5, "dropped, since a fragment of theirs falls apart by itself": 1}, "layers": 18}, "how_steps_are_given": "Each functional's list is the reaction energy and the barrier (electronic, in eV), and log10 of the rate constant per second at 200, 300 and 400 °C. All are for the bare face, and count from reactants that lie apart, so crowding changes them. A rate is the constant times each reactant's coverage, and a landing's is for one site at its dose's pressure. The bonds and the prefactor are rev-vdW-DF2's, and the prefactor goes with the electronic barrier at 300 °C. The lists of fastest steps rank only scissions, chosen transfers and desorption, and not additions or most other reverse steps, which may be faster.", "cycle": {"simulation": "rev-vdW-DF2's at 50 °C", "outcome": "self-limited growth, off the film's composition", "its last cycle's balance for each Mo atom, to two figures, without traces but with side reactions, which an endless supply of gas can make huge": "Mo(N(CH3)2)4(g) → 0.99 Mo(s) + 1.9 HN(CH3)2(g) + 2.1 CH3NCH2(g) + 0.11 H2(g)", "route": "One closed route along that cycle's net flows, for one unit of Mo. Others run beside it, so its net reaction needn't be the balance. On balance this route takes up no SiH3Cl.", "net": {"reaction": "Mo(N(CH3)2)4(g) → Mo(s) + 2 HN(CH3)2(g) + 2 CH3NCH2(g)", "electronic energy, and free energy at 200, 300 and 400 °C with each gas at 1 bar, in eV": {"rev-vdW-DF2": [0.79, -1.6, -2.07, -2.53], "r²SCAN+rVV10": [0.97, -1.43, -1.9, -2.36], "optB88-vdW": [1.02, -1.37, -1.84, -2.3], "RPBE": [0.09, -2.31, -2.78, -3.24]}, "agreement": "The functionals agree on the sign at 300 °C, where they differ by up to 0.94 eV, or 44% of its mean size.", "by_other_methods": {"about": "Enthalpy at 298 K, partly from measurement. The gases and the solid's free atoms are in each method, in Gaussians, with rev-vdW-DF2's vibrations. It has no spin–orbit coupling, whose lowering of a heavy atom would put deposition further downhill. No rate or simulation uses it. Against the tabulated enthalpies of 12 reductions of gaseous halides and oxides by H₂, the mean absolute error was 0.46 eV (20% of the mean size) in ωB97M-V, 0.55 (23%) in ωB97M(2) and 0.35 (15%) in CCSD(T). So ωB97M-V missed our pass mark (0.5 eV and 15%). On the 26 reactions by which the slabs' methods were checked, the mean absolute error was 0.72 eV (21% of the mean size) in ωB97M-V, 0.85 (25%) in ωB97M(2) and 0.32 (9.4%) in CCSD(T). On the 3 that burn ligands, the mean absolute error was 1.68 eV (2.7% of the mean size) in ωB97M-V, 1.68 (2.7%) in ωB97M(2) and 0.32 (2.1%) in CCSD(T) (on the 1 that gave a value). No scored case had Rh or Ir.", "enthalpy_at_25_°C_eV": {"CCSD(T)": -0.06, "ωB97M-V": -0.29, "ωB97M(2)": 0.18}}}, "doses": [{"dose": "Mo(N(CH3)2)4", "sum": "Mo(N(CH3)2)4(g) → Mo(N(CH3)2)* + HN(CH3)2(g) + 2 CH3NCH2(g) + H*", "steps": [{"step": "Mo(N(CH3)2)4(g) → Mo(N(CH3)2)4*", "rev-vdW-DF2": [-2.5, 0.0, 3.7, 3.6, 3.6], "r²SCAN+rVV10": [-2.89, 0.0, 3.7, 3.6, 3.6], "optB88-vdW": [-2.49, 0.0, 3.7, 3.6, 3.6], "RPBE": [0.35, 0.35, -12.0, -11.0, -10.2]}, {"step": "Mo(N(CH3)2)4* → Mo(N(CH3)2)3* + N(CH3)2*", "note": "In DFT further bonds parted beyond its top.", "rev-vdW-DF2": [-1.49, 0.11, 12.0, 12.1, 12.3], "r²SCAN+rVV10": [-1.71, 0.1, 12.1, 12.2, 12.4], "optB88-vdW": [-1.37, 0.11, 11.9, 12.1, 12.2], "RPBE": [-1.63, 0.03, 12.9, 12.9, 12.9], "bonds_at_the_saddle": "Mo–N 2.98 Å", "log10_prefactor": 13.1}, {"step": "Mo(N(CH3)2)3* → Mo(N(CH3)2)2* + N(CH3)2*", "rev-vdW-DF2": [-1.12, 0.07, 11.9, 12.0, 12.1], "r²SCAN+rVV10": [-0.97, 0.12, 11.4, 11.6, 11.8], "optB88-vdW": [-1.09, 0.06, 12.0, 12.1, 12.2], "RPBE": [-1.15, 0.0, 13.0, 13.1, 13.1], "bonds_at_the_saddle": "Mo–N 2.87 Å", "log10_prefactor": 12.6}, {"step": "Mo(N(CH3)2)2* → Mo(CH3NCH2)(N(CH3)2)* + H*", "times": "2", "rev-vdW-DF2": [-0.02, 0.88, 5.0, 6.4, 7.5], "r²SCAN+rVV10": [-0.13, 0.85, 5.4, 6.7, 7.7], "optB88-vdW": [0.02, 0.99, 3.9, 5.5, 6.7], "RPBE": [-0.12, 0.77, 6.2, 7.4, 8.3], "bonds_at_the_saddle": "C–H 1.57 Å", "log10_prefactor": 14.2}, {"step": "Mo(CH3NCH2)(N(CH3)2)* → Mo(N(CH3)2)* + CH3NCH2*", "times": "2", "note": "Its top isn't a converged saddle, but is held where a learned potential's was.", "rev-vdW-DF2": [-0.33, 0.18, 10.7, 11.0, 11.2], "r²SCAN+rVV10": [-0.5, 0.11, 11.4, 11.6, 11.7], "optB88-vdW": [-0.38, 0.14, 11.2, 11.4, 11.5], "RPBE": [-0.31, 0.08, 11.7, 11.8, 11.9], "log10_prefactor": 12.6}, {"step": "Mo(N(CH3)2)* + N(CH3)2* → Mo(N(CH3)2)2*", "note": "Its top isn't a converged saddle, but is held where a learned potential's was.", "rev-vdW-DF2": [0.24, 0.66, 5.4, 6.6, 7.5], "r²SCAN+rVV10": [0.42, 0.81, 3.8, 5.3, 6.4], "optB88-vdW": [0.2, 0.61, 6.0, 7.1, 7.9], "RPBE": [0.55, 0.77, 4.3, 5.7, 6.7], "log10_prefactor": 12.5}, {"step": "N(CH3)2* + H* → HN(CH3)2*", "rev-vdW-DF2": [0.26, 1.16, 1.7, 3.8, 5.3], "r²SCAN+rVV10": [0.35, 1.31, 0.1, 2.5, 4.2], "optB88-vdW": [0.25, 1.15, 1.8, 3.9, 5.4], "RPBE": [0.13, 0.99, 3.6, 5.3, 6.6], "bonds_at_the_saddle": "N–H 1.44 Å", "log10_prefactor": 14.0}, {"step": "HN(CH3)2* → HN(CH3)2(g)", "rev-vdW-DF2": [1.27, 1.27, 4.7, 6.8, 8.3], "r²SCAN+rVV10": [1.4, 1.4, 3.4, 5.7, 7.4], "optB88-vdW": [1.28, 1.28, 4.6, 6.8, 8.2], "RPBE": [0.43, 0.43, 13.0, 13.1, 13.1], "log10_prefactor": 18.0}, {"step": "CH3NCH2* → CH3NCH2(g)", "times": "2", "rev-vdW-DF2": [1.97, 1.97, -1.7, 1.8, 4.2], "r²SCAN+rVV10": [2.22, 2.22, -4.4, -0.5, 2.3], "optB88-vdW": [1.99, 1.99, -1.9, 1.6, 4.1], "RPBE": [0.94, 0.94, 9.3, 10.8, 11.9], "log10_prefactor": 19.1}]}, {"dose": "SiH3Cl", "sum": "Mo(N(CH3)2)* + H* → Mo(s) + HN(CH3)2(g)", "steps": [{"step": "Mo(N(CH3)2)* → Mo* + N(CH3)2*", "rev-vdW-DF2": [0.43, 0.83, 3.0, 4.6, 5.7], "r²SCAN+rVV10": [0.62, 0.86, 2.7, 4.3, 5.5], "optB88-vdW": [0.43, 0.82, 3.2, 4.7, 5.8], "RPBE": [0.76, 1.03, 0.9, 2.8, 4.2], "bonds_at_the_saddle": "Mo–N 3.19 Å", "log10_prefactor": 11.9}, {"step": "N(CH3)2* + H* → HN(CH3)2*", "values": "as above"}, {"step": "HN(CH3)2* → HN(CH3)2(g)", "values": "as above"}, {"step": "Mo* → Mo(s)", "reaction_energy_eV": {"rev-vdW-DF2": -1.06, "r²SCAN+rVV10": -1.18, "optB88-vdW": -0.98, "RPBE": -0.94}}]}]}, "competing_reactions": {"fastest_steps_of_each_reactant_and_ligand": {"Mo(N(CH3)2)4*": [{"step": "Mo(N(CH3)2)4* → Mo(N(CH3)2)3* + N(CH3)2*", "values": "as above"}, {"step": "Mo(N(CH3)2)4* + H* → Mo(N(CH3)2)3* + HN(CH3)2*", "note": "Its top isn't a converged saddle, but is held where a learned potential's was. In DFT further bonds parted beyond its top.", "rev-vdW-DF2": [-1.23, 1.03, 5.1, 6.9, 8.2], "r²SCAN+rVV10": [-1.36, 1.28, 2.4, 4.7, 6.3], "optB88-vdW": [-1.12, 1.02, 5.1, 6.9, 8.2], "RPBE": [-1.5, 0.96, 5.9, 7.5, 8.7], "log10_prefactor": 15.9}, {"step": "Mo(N(CH3)2)4* → Mo(CH3NCH2)(N(CH3)2)3* + H*", "rev-vdW-DF2": [-0.44, 1.08, 4.8, 6.6, 7.8], "r²SCAN+rVV10": [-0.62, 1.26, 2.9, 4.9, 6.4], "optB88-vdW": [-0.39, 0.97, 6.0, 7.5, 8.6], "RPBE": [-0.34, 0.69, 8.9, 10.0, 10.7], "bonds_at_the_saddle": "C–H 1.71 Å", "log10_prefactor": 16.0}, {"step": "Mo(N(CH3)2)4* → Mo(N(CH3)2)4(g)", "rev-vdW-DF2": [2.5, 2.5, -1.8, 2.5, 5.6], "r²SCAN+rVV10": [2.89, 2.89, -5.9, -0.8, 2.7], "optB88-vdW": [2.49, 2.49, -1.6, 2.7, 5.7], "RPBE": [-0.35, 0.0, 13.0, 13.1, 13.1], "log10_prefactor": 24.6}], "SiH3Cl*": [{"step": "SiH3Cl* → SiH3Cl(g)", "rev-vdW-DF2": [0.35, 0.35, 11.8, 12.2, 12.5], "r²SCAN+rVV10": [0.34, 0.34, 11.8, 12.3, 12.5], "optB88-vdW": [0.41, 0.41, 11.1, 11.6, 12.0], "RPBE": [-0.15, 0.0, 13.0, 13.1, 13.1], "log10_prefactor": 15.2}, {"step": "SiH3Cl* → SiH2Cl* + H*", "note": "In DFT further bonds parted beyond its top.", "rev-vdW-DF2": [-0.93, 0.25, 9.6, 10.0, 10.3], "r²SCAN+rVV10": [-1.04, 0.25, 9.6, 10.0, 10.3], "optB88-vdW": [-0.67, 0.28, 9.3, 9.8, 10.1], "RPBE": [-0.57, 0.36, 8.4, 9.0, 9.5], "bonds_at_the_saddle": "Si–H 1.51 Å", "log10_prefactor": 12.2}, {"step": "SiH3Cl* → SiH3* + Cl*", "note": "In DFT further bonds parted beyond its top.", "rev-vdW-DF2": [-1.02, 0.22, 9.6, 10.0, 10.2], "r²SCAN+rVV10": [-1.25, 0.22, 9.6, 9.9, 10.2], "optB88-vdW": [-0.88, 0.25, 9.3, 9.7, 10.0], "RPBE": [-0.57, 0.35, 8.2, 8.8, 9.3], "bonds_at_the_saddle": "Si–Cl 2.08 Å", "log10_prefactor": 11.9}], "N(CH3)2*": [{"step": "N(CH3)2* → CH3NCH2* + H*", "rev-vdW-DF2": [-0.11, 1.08, 3.0, 4.8, 6.0], "r²SCAN+rVV10": [-0.21, 1.1, 2.9, 4.7, 5.9], "optB88-vdW": [-0.16, 1.04, 3.5, 5.2, 6.4], "RPBE": [0.12, 1.12, 2.7, 4.5, 5.8], "bonds_at_the_saddle": "C–H 1.63 Å", "log10_prefactor": 14.3}]}, "the_precursor_alone": {"about": "One dose and purge of the precursor on the clean face at 400 °C, in rev-vdW-DF2's simulation.", "gases_given_off_less_taken_up_per_nm2": {"CH3NCH2(g)": 66000, "HN(CH3)2(g)": 53000, "C2H4(g)": 97, "NH3(g)": 75, "HCN(g)": 45}, "left_on_each_nm2": {"N*": 5.8, "C*": 0.085}, "one_of_its_routes": "Mo(N(CH3)2)4(g) → Mo(s) + 2 HN(CH3)2(g) + 2 CH3NCH2(g)", "steps": [{"step": "Mo(N(CH3)2)4(g) → Mo(N(CH3)2)4*", "values": "as above"}, {"step": "Mo(N(CH3)2)4* → Mo(N(CH3)2)3* + N(CH3)2*", "values": "as above"}, {"step": "Mo(N(CH3)2)3* → Mo(N(CH3)2)2* + N(CH3)2*", "values": "as above"}, {"step": "Mo(N(CH3)2)2* → Mo(CH3NCH2)(N(CH3)2)* + H*", "values": "as above"}, {"step": "Mo(CH3NCH2)(N(CH3)2)* → Mo(N(CH3)2)* + CH3NCH2*", "values": "as above"}, {"step": "Mo(N(CH3)2)* → Mo* + N(CH3)2*", "values": "as above"}, {"step": "N(CH3)2* → CH3NCH2* + H*", "values": "as above"}, {"step": "N(CH3)2* + H* → HN(CH3)2*", "times": "2", "values": "as above"}, {"step": "HN(CH3)2* → HN(CH3)2(g)", "times": "2", "values": "as above"}, {"step": "CH3NCH2* → CH3NCH2(g)", "times": "2", "values": "as above"}, {"step": "Mo* → Mo(s)", "values": "as above"}]}, "by_thermodynamics": {"about": "Each reactant's most favourable overall reaction by itself or with the film, whatever its rate, among the calculated solids and this network's gases, by rev-vdW-DF2's free energy at 300 °C.", "Mo(N(CH3)2)4": {"reaction": "3/2 MoSi2(s) + Mo(N(CH3)2)4(g) → Si3N4(s) + 5/2 MoC(s) + H2(g) + 11/2 CH4(g)", "electronic energy, and free energy at 200, 300 and 400 °C with each gas at 1 bar, in eV": {"rev-vdW-DF2": [-10.64, -14.17, -14.76, -15.35], "r²SCAN+rVV10": [-11.42, -14.95, -15.54, -16.13], "optB88-vdW": [-11.18, -14.71, -15.3, -15.88], "RPBE": [-9.07, -12.6, -13.19, -13.77]}, "agreement": "The functionals agree on the sign at 300 °C, where they differ by up to 2.35 eV, or 16% of its mean size."}, "SiH3Cl": {"reaction": "SiH3Cl(g) → 3/4 Si(s) + 1/4 SiCl4(g) + 3/2 H2(g)", "electronic energy, and free energy at 200, 300 and 400 °C with each gas at 1 bar, in eV": {"rev-vdW-DF2": [-0.21, -0.53, -0.59, -0.65], "r²SCAN+rVV10": [-0.18, -0.5, -0.56, -0.62], "optB88-vdW": [-0.17, -0.5, -0.56, -0.62], "RPBE": [-0.01, -0.33, -0.39, -0.45]}, "agreement": "The functionals agree on the sign at 300 °C, where they differ by up to 0.20 eV, or 38% of its mean size."}}, "decomposition_in_the_gas": {"method": "Single points in Gaussian bases in our DFT code, on PBE0-D3(BJ) structures, for the single steps that a search with the learned potential OrbMol-v2 found likeliest. Saddles have transition-state theory's rates, and bonds that break without one a ceiling, from rejoining at every collision. Surfaces, chains and routes of several steps aren't counted, and can be far faster. Against 5 measured rates of silanes' and aluminium alkyls' eliminations at high pressure, the rates were off by a mean factor of 18.1 in ωB97M-V, 19.8 in PBE0-D3(BJ) and 86.0 in r²SCAN-D4. So ωB97M-V missed our pass mark (tenfold, with differences under 50% off and 85% right in sign). No transition metal's rate was checked, nor the slowing at low pressure. These rates aren't in the simulation.", "Mo(N(CH3)2)4": {"fastest_at_400_°C": "Mo(N(CH3)2)4 → Mo(N(CH3)2)3(CH3N) + CH3", "log10 of a ceiling on the calculated channels' forward rate per second at 200, 300 and 400 °C": {"ωB97M-V": [-1.0, 2.5, 5.1], "PBE0-D3(BJ)": [0.7, 4.1, 6.2], "r²SCAN-D4": [4.8, 6.6, 6.8], "ωB97M(2)": [0.7, 4.1, 6.2]}}, "SiH3Cl": {"fastest_at_400_°C": "SiH3Cl → SiHCl + H2", "log10 of the calculated channels' forward rate per second at 200, 300 and 400 °C": {"ωB97M-V": [-16.1, -11.2, -7.7], "PBE0-D3(BJ)": [-14.9, -10.2, -6.9], "r²SCAN-D4": [-14.4, -9.8, -6.6], "ωB97M(2)": [-17.2, -12.1, -8.5], "CCSD(T)": [-16.5, -11.5, -8.0]}}}}, "simulated_growth": {"about": "Simulated every 25 °C. Growth is the metal's atoms a nm² in the last cycle, and counts from 0.15. It's unlimited, as in chemical vapour deposition, if it's over 30 or if a dose of the precursor by itself still deposits over a quarter as much after 200 to 1,900 s of it, on the shared steps, which lack any traps or routes that this cycle's add. That deposit may then still be changing, by tenfold or more. What one reactant deposits otherwise is named at about that share, and etching is a net loss of the metal. Such rates assume an endless supply of gas. Self-limited growth needn't be saturated, since the cycle may clear the residues that stop a reactant by itself. A window is where growth is self-limited, the metal's share of the deposit is within 9 at.% of the film's, the precursor doesn't go on depositing with its residues, and no foreign solid is named. One is named only if it's favoured at the end of every dose (in unlimited growth, of the precursor's), among the elements and the incomplete set of compounds, nearly all binary, that were calculated. The face also has to hold over one atom a nm² of each of its foreign elements, even if only in whole ligands, so a solid may be favoured within a window too. Of several, the one that gains most for each of its atoms is named, though another may be more stable. All four functionals put every checked deposition from a halide, a carbonyl or RuO4 too far uphill, by about half of its enthalpy's mean size, so a lack of growth, or etching, may be false even where they agree.", "doubt": "Any metal from the precursor by itself grows at this compound face's rates, though it would soon cover the face, so such growth may be false. The precursor's carbon has no sink in the model's main runs, so any that stays shuts the face, and limits the growth by assumption. A lack of deposition by the precursor alone, or a window's upper end, is therefore no sign that it's stable. In the other limit, if its carbon can also become graphite with no barrier, which may be too easy, the precursor alone first goes on depositing at 50 °C in rev-vdW-DF2. Near or below the simulated amounts of Cl* and N*, DFT's layers rebuild the face or react, so their saturation is unsure, and a real face may go on reacting.", "rev-vdW-DF2": {"°C": [200, 250, 300, 350, 400], "Si in a cycle": [0]}, "r²SCAN+rVV10": {"°C": [200, 250, 300, 350, 400], "Si in a cycle": [0, 0]}, "optB88-vdW": {"°C": [200, 250, 300, 350, 400], "Si in a cycle": [0]}, "RPBE": {"outcomes": {"50 to 650 °C": "no growth of MoSi2"}, "°C": [200, 250, 300, 350, 400], "Mo in a cycle": [0, 0, 0, 0, 0, 0, 0], "Si in a cycle": [0, 0, 0, 0, 0, 0, 0], "Mo from the precursor alone, with no sink for its carbon": [0, 0, 0, 0, 0, 0, 0], "Mo from the precursor alone, if its residues can form solids, and its carbon graphite, with no barrier": [0, 0, 0, 0, 0, 0, 0], "C left in broken ligands by its first dose": [0, 0, 0, 0, 0, 0, 0], "at_400_°C_where_the_cycles_give_no_growth": {"left_on_each_nm2": {"Si*": 4.6}}}}, "one_simulated_cycle": {"about": "Only the largest amounts are given.", "doses": [{"dose": "Mo(N(CH3)2)4", "gases_given_off_less_taken_up": {"CH3NCH2(g)": 3.6, "HN(CH3)2(g)": 1.9, "Mo(N(CH3)2)4(g)": -1.7, "H2(g)": 0.18}, "left_after_its_purge": {"H*": 15, "Cl*": 5.4, "Mo(N(CH3)2)*": 1.5, "N(CH3)2*": 1.0, "Mo(N(CH3)2)2*": 0.49, "SiN(CH3)2*": 0.16}, "change_in_solids": {"Mo(s)": 0.35}}, {"dose": "SiH3Cl", "gases_given_off_less_taken_up": {"HN(CH3)2(g)": 1.4, "H2(g)": 0.0077}, "left_after_its_purge": {"H*": 14, "Cl*": 5.4, "N(CH3)2*": 1.5, "Mo(N(CH3)2)*": 0.61, "SiN(CH3)2*": 0.19}, "change_in_solids": {"Mo(s)": 1.3}}]}, "simulated_window_up_to_400_°C": {"rev-vdW-DF2": "none", "r²SCAN+rVV10": "none", "optB88-vdW": "none", "RPBE": "none", "agreement": "No functional has one.", "rev-vdW-DF2, if every adsorbate crowds every other": "none", "rev-vdW-DF2, if a metal atom can join or leave the film with one halogen, as at a kink": "none", "self-limited growth, without the window's other conditions": {"rev-vdW-DF2": "50 °C", "r²SCAN+rVV10": "none", "optB88-vdW": "none", "RPBE": "none"}}}